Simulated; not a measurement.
{"formula": "Hf2Au2In", "space_group": "P4_2/mnm", "property": "relaxed structure and formation energy", "method": {"name": "r²SCAN", "program": "our DFT code", "known_error": "On alloys and other crystals with few anions or none in our tests, it missed measured formation enthalpies by 0.05 eV per atom and volumes by 1.5% on average. Its competing phases and elements may have used one too. Put on one zero, their energies agreed within 0.13 meV per atom in nine of ten, but about one magnetic run in fifty ended in another state."}, "notes": ["A learned potential took the relaxation's first steps, and DFT finished it. No distortion of lower symmetry was looked for, except any that an order of spins or orbitals brings, so the crystal may be unstable against one.", "The values with spin–orbit coupling rest on a further run, with no atom moved. All the others leave it out. In our tests on six compounds, our DFT code and VASP differed by 0.01 eV per atom on average in the coupling's effect on the formation energy.", "The hull is built from a list of measured and predicted phases of these elements, in the same method. Most of those were relaxed by a learned potential and then loosely by DFT, which in a few left the potential's cell as it was.", "In our tests the cohesive energies of 22 transition metals missed by 0.4 eV per atom on average, and a compound carries its elements' errors in proportion.", "The states at the Fermi level are averaged over about 0.1 eV.", "A label such as Hf1 counts that element's sites, in the structure's order.", "The formation energy is relative to hcp Hf, fcc Au and tetragonal In.", "Our list of phases has no other structure of this formula, so none was compared."], "values": {"formation_energy_eV_per_atom": -0.519, "energy_above_hull_meV_per_atom": 23, "cohesive_energy_eV_per_atom": 4.91, "band_gap_eV": 0.0, "states_at_fermi_level_per_eV_per_atom": 0.37, "unenhanced_sommerfeld_coefficient_mJ_per_K2_per_mol_of_atoms": 0.88, "density_g_per_cm3": 14.46, "volume_Å3_per_atom": 19.88, "magnetic_order": "none", "formation_energy_with_spin_orbit_eV_per_atom": -0.563, "band_gap_with_spin_orbit_eV": 0.0, "states_at_fermi_level_with_spin_orbit_per_eV_per_atom": 0.38, "dimensions_of_bonding": 3, "is_polar": false, "nearest_neighbours_Å": {"Au–Au": 2.76, "Hf–Au": 2.77, "Au–In": 2.98}, "neighbours": {"Hf1": "6 Au (2 at 2.78 and 4 at 2.93 Å), 5 Hf (1 at 3.17, 2 at 3.53 and 2 at 3.61 Å) and 4 In at 3.37 Å", "Hf2": "6 Au (2 at 2.77 and 4 at 2.89 Å), 4 In at 3.24 Å and 4 Hf (2 at 3.53 and 2 at 3.61 Å)", "Au": "2 Au at 2.76 and 2.88 Å, 6 Hf at 2.77 to 2.93 Å and 2 In at 2.98 Å", "In": "4 Au at 2.98 Å, 8 Hf (4 at 3.24 and 4 at 3.37 Å) and 2 In at 3.49 Å"}, "lowest_mixture_of_other_formulas": [{"formula": "HfAuIn", "space_group": "F-43m", "share_of_atoms": 0.6, "formation_energy_eV_per_atom": -0.514, "structure_is_by_analogy": true}, {"formula": "HfAu", "space_group": "P4/nmm", "share_of_atoms": 0.4, "formation_energy_eV_per_atom": -0.584, "structure_is_from": "the Materials Project"}], "energy_above_that_mixture_meV_per_atom": 23}, "structure": {"cell": {"a": 7.548, "c": 6.978}, "sites": [["Hf", "4f", 0.1483, 0.1483, 0], ["Hf", "4g", 0.304, 0.696, 0], ["Au", "8j", 0.3708, 0.3708, 0.2067], ["In", "4d", 0, 0.5, 0.25]], "relaxed_in": "r²SCAN", "before_relaxation": {"source": "a calculated one from the Open Quantum Materials Database", "space_group": "P4_2/mnm", "cell": {"a": 7.57, "c": 7.02}, "sites": [["Hf", "4f", 0.1473, 0.1473, 0], ["Hf", "4g", 0.3039, 0.6961, 0], ["Au", "8j", 0.3702, 0.3702, 0.2066], ["In", "4d", 0, 0.5, 0.25]]}}, "notes_on_the_results": {"notes": ["The relaxed crystal is itself among the listed phases, one from OQMD.", "No lower state came from starting with parallel or opposed spins."]}, "run_times": {"relaxation_and_ground_state": ["Our DFT code, r²SCAN single point, 4 runs (20 atoms): from 29 s (5×5×5 k-mesh, light settings) to 41 s (36 k-points, spin-polarised) on 4 vCPUs (AMD EPYC), summing to 2.2 min.", "Our DFT code, r²SCAN single point, 9 runs: from 13 s (20 atoms, 5×5×5 k-mesh, spin-polarised, light settings) to 94 s (40 atoms, 4×4×4 k-mesh, spin-polarised, light settings) on 16 vCPUs (AMD EPYC), summing to 7.0 min.", "Our DFT code, r²SCAN relaxation (20 atoms, 96 k-points, 4 steps): 20 s on 16 vCPUs (AMD EPYC).", "Our DFT code, r²SCAN single point with band energies (20 atoms, 108 k-points, bands at 77 k-points): 28 s on 16 vCPUs (AMD EPYC).", "Our DFT code, r²SCAN single point with density of states (20 atoms, 54 k-points, 432-point k-mesh for the density of states): 19 s on 16 vCPUs (AMD EPYC).", "Our DFT code, r²SCAN+SOC single point with density of states (20 atoms, 54 k-points, 432-point k-mesh for the density of states): 77 s on 16 vCPUs (AMD EPYC).", "Together these used 2.7 vCPU-hours."]}}